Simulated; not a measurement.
{"formula": "SiC", "space_group": "F-43m", "property": "point defect", "of": {"defect": "Cl on C's site"}, "method": {"name": "HSE06 supercell at one k-point, with the atoms relaxed from where r²SCAN left them after a search in PBEsol, and corrected for its size, with r²SCAN's changes of energy in a larger supercell of 144 atoms", "program": "VASP 6.6.1, with our DFT code for the band gap and the permittivities, and pydefect 0.10.1 for the correction", "known_error": "This sort of defect wasn't checked systematically, but donors' levels deeper than 0.1 eV were 0.3 eV from measured ones on average, and anion vacancies' 0.5 eV; those tests had no larger supercell and no relaxation in the hybrid. This method failed a later check on impurities of many sorts, though it would have passed without the cases in Ge. It missed 11 of 52 measured levels, and we allowed at most a fifth. With each missed one put at a band edge, it was off by 17% of the gap on average, and a guess of mid-gap by 24%. That leaves out 54 more, which it hadn't settled or hadn't been run for. Of the 33 in hosts other than Ge it missed 2, and was off by 9%, against that guess's 24%."}, "notes": ["Charges from +3 to +1 were calculated, in a supercell of 72 atoms whose images lie 9.7 Å apart. There, at one mean-value k-point, away from Γ, VASP relaxed nine defect structures with PBEsol, and then, with r²SCAN, the best at each charge that the defect held. A relaxation stops, often at its first step in the second functional, once it is predicted to gain under 4 meV more in the first or 8 meV in the second, and that gain is counted. One that runs out of steps may have up to 50 meV left. The size correction (after Kumagai and Oba) uses a static permittivity of 9.8.", "Only the nearest neighbours are listed, so longer bonds may be left out.", "A shallow level's depth isn't the hybrid's own, since the model takes its mass and permittivity from the study in r²SCAN.", "The remaining notes are on the crystal's structure and ground state.", "The gap in r²SCAN is typically 20 to 30% too narrow, by our tests."], "caution": "Some of these results are doubtful; see the notes after them.", "structure": {"cell": {"a": 4.356}, "sites": [["Si", "4a", 0, 0, 0], ["C", "4c", 0.25, 0.25, 0.25]], "relaxed_in": "r²SCAN", "starting_structure": "a measured one from the Crystallography Open Database"}, "values": {"host_band_gap_eV": 2.23, "stable_charges": [3, 2, 1, 0], "further_charges_may_be_stable": true, "transition_levels": [{"charges": "+3/+2", "above_valence_band_eV": 1.39, "below_conduction_band_eV": 0.84}, {"charges": "+2/+1", "above_valence_band_eV": 1.74, "below_conduction_band_eV": 0.49}, {"charges": "+1/0", "above_valence_band_eV": 2.19, "below_conduction_band_eV": 0.04, "kind": "shallow donor"}], "capture_of_a_carrier": {"charge_before": 2, "captures": "hole", "zero_phonon_line_eV": 1.39, "relaxation_energy_eV": 0.13, "mean_phonon_energy_meV": null, "huang_rhys_factor": null, "classical_barrier_to_nonradiative_capture_eV": null, "emission_peak_if_radiative_eV": 1.27, "emission_width_at_300_K_eV": 0.19}}, "ground_state": {"method": "r²SCAN", "program": "our DFT code", "energy_above_hull_meV_per_atom": 0, "magnetic_order": "none"}, "notes_on_the_results": {"notes": ["VASP then relaxed the perfect cell and three of the defect's structures in HSE06, on the same lattice. The perfect cell's atoms hardly moved. The valence-band top is the perfect cell's highest level, moved by r²SCAN's step from its k-point to the true top, and the gap of 2.2 eV is HSE06's by our DFT code.", "With r²SCAN, VASP also relaxed the states that are stable or nearly so in a larger supercell, of 144 atoms whose images lie 12.7 Å apart, and corrected them likewise. That changed their energies by −0.10 eV at +3, +0.10 eV at +2 and +0.24 eV at +1. HSE06 wasn't run in that cell, and its energies at those charges are given the same changes. A still larger cell might move a level by up to as much again, either way.", "As the Fermi level rises through the gap, the defect's charge goes from +3 to +2, then +1, then 0. (+3/+2) lies 1.39 eV above the valence-band top and 0.84 eV below the conduction-band bottom. (+2/+1) lies 1.74 eV above the valence-band top and 0.49 eV below the conduction-band bottom. (+1/0) is shallow: no supercell had that charge, and a hydrogen-like model with a calculated band mass of 0.29 free-electron masses binds it by roughly 0.042 eV. No negative state was found to be stable in the gap.", "Counting from the valence-band top, the study from r²SCAN's energies, in the same gap, has (+3/+2) at 1.45 eV; (+2/+1) at 1.80 eV; (+1/0) shallow, about 0.042 eV from the conduction-band bottom by a hydrogen-like model.", "At a charge of +3, it has 4 Si at 2.27 Å, where C had 4 Si at 1.89 Å. At a charge of +2, with one unpaired electron and 41% of the atoms' spin on four Si, it has 4 Si at 2.30 Å, where C had 4 Si at 1.89 Å. At a charge of +1, it has 4 Si at 2.31 to 2.36 Å, where C had 4 Si at 1.89 Å.", "The defect's own relaxation in HSE06 gained 0.00 eV at +3, 0.00 eV at +2 and 0.00 eV at +1.", "At a charge of +2 the defect can capture a hole from the valence-band top, which frees 1.39 eV. The atoms then move, by 0.4 amu^½ Å in mass-weighted distance, and give 0.13 eV to phonons, so the emission peaks at 1.27 eV. Of that relaxation, 0.06 eV is the correction for the cell's size, mostly for the ions' polarisation beyond it. The motion and its forces are only those within the cell. They relax too little within the cell for the phonons' energy to be told from noise, but by a classical estimate the band is 0.19 eV wide at half its height at 300 K. As it came, that energy is 75 meV, for a Huang–Rhys factor of 1.7, which is only for information. The two states' parabolas cross 3.2 eV up, which is the classical barrier to capture without light. Any error in HSE06's gap passes into these energies. With so little relaxation the barrier can't be told from noise either. In our one test, HSE06 put the emission of C in GaN 0.6 eV too low.", "No run was made at a charge of 0, so a deeper state there isn't ruled out. No run was made at a negative charge, since the search stops where PBEsol shows no level of the defect's own for more electrons, so such a state isn't ruled out.", "The functionals r²SCAN, HSE06 and DD-RSH-CAM agree that this defect can turn positive (a donor level), and that it is stable at a charge of +3, +2, +1 and 0. A level counts here however deep it is, and needn't dope the crystal. Further charges may be stable in each. Of the levels that can be compared, (+2/+1) differs most: r²SCAN, HSE06 and DD-RSH-CAM put it 81%, 78% and 76% of the way up their gaps, and differ by 5% of the gap. These results aren't independent: each hybrid starts from r²SCAN's structures and spins and tries no other charge, and r²SCAN takes HSE06's band edges.", "Across a series of dopants on C's site in this crystal, r²SCAN, HSE06 and DD-RSH-CAM only partly agree on the trend of the levels that all three give as values. Among 7 dopants, 14 pairs of those levels have the same charges and lie at least 5% of the gap apart in some functional, and all three put 10 of these pairs in the same order. That leaves out any level that one of them doesn't settle, on which they may agree less. On whether a dopant can turn positive, negative, both or neither anywhere in the gap, they agree for 7 of the 7 whose stable charges all three give."]}, "run_times": {"this_property": ["Our DFT code, r²SCAN single point (2 atoms, 432 k-points): 3 s on 4 vCPUs (AMD EPYC).", "Our DFT code, HSE06 single point with band energies (2 atoms, 432 k-points, bands at 1 k-point): 4 s on 16 vCPUs (AMD EPYC).", "Our DFT code, r²SCAN single point with band energies (2 atoms, 10×10×10 k-mesh, bands at 4 k-points): 3 s on 4 vCPUs (AMD EPYC).", "Our DFT code, r²SCAN DFPT Γ-point phonons, permittivity and Born charges with their ground state (2 atoms, 432 k-points, further k-points of its own for the field's response): 5 s on 4 vCPUs (AMD EPYC).", "pydefect, finite-size charge corrections, 20 runs: 2 to 3 s each on 4 vCPUs (AMD EPYC), summing to 46 s.", "Its runs, timed or not, include those on the perfect crystal, and the semilocal search for the defect's structures."]}}